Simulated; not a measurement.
{"formula": "Cu2MnGaTe4", "space_group": "I-42m", "property": "orbital make-up of the electronic states", "method": {"name": "r²SCAN+rVV10, with Löwdin's projections of the states", "program": "our DFT code", "known_error": "In our tests on 61 crystals, our DFT code and VASP agreed within 0.05 eV on a centre and 1 point on a share nine times in ten, but another choice of orbitals often changes a share by 10 to 60% of itself, and typically moves a centre by 0.1 eV, or by 0.3 for an early metal's d and 0.7 for a metal's p."}, "notes": ["Our DFT code projects the states on free atoms' orbitals, made orthogonal by Löwdin's method, and our own script averages over energy, so counts and shares are approximate.", "A shell's centre is the mean energy of the middle 80% of its filled states, over all its element's atoms, and its marks are the means around their 10% and 90% points. Its count includes its share of the bonds, so a formally empty shell has one too.", "Energies are from the Fermi level, and states are counted down to −12 eV, or −17 for Ga 4s, Ga 4p, Te 5s and Te 5p. A shell may have gaps between its marks, so its centre is a mean and needn't be a level. Weight in a distant band can pull a mark far out, and the centre too.", "Densities of states are of both spins, and are converged to about 5%, except beside narrow peaks and in dips. Those at the Fermi level are averaged over about 0.1 eV, so beside a steep edge they take in its tail.", "The rest of the states lies in shells that aren't named, such as most elements' outer s, or in no orbital, as between the atoms. Most metals' empty p shells aren't projected on, so their neighbours' counts and shares take in part of that weight.", "These states are calculated without spin–orbit coupling, which would split Te 5p.", "The remaining notes are on the crystal's structure and ground state.", "r²SCAN+rVV10 can give a metal moments that are too large, or that the real one lacks, and can choose the wrong order."], "structure": {"cell": {"a": 6.022, "c": 11.95}, "sites": [["Cu", "4d", 0, 0.5, 0.25], ["Mn", "2a", 0, 0, 0], ["Ga", "2b", 0, 0, 0.5], ["Te", "8i", 0.2531, 0.2531, 0.1323]], "relaxed_in": "r²SCAN+rVV10", "starting_structure": "a calculated one from the Alexandria database"}, "values": {"filled_shells": {"Cu 3d": {"electrons_per_atom": 9.8, "centre_eV": -2.3, "lower_mark_eV": -3.4, "upper_mark_eV": -1.0}, "Mn 3d": {"electrons_per_atom": 5.4, "centre_eV": -3.23, "lower_mark_eV": -4.1, "upper_mark_eV": -1.4}, "Ga 4s": {"electrons_per_atom": 1.2, "centre_eV": -7.19, "lower_mark_eV": -12.0, "upper_mark_eV": -3.8}, "Ga 4p": {"electrons_per_atom": 1.9, "centre_eV": null, "lower_mark_eV": null, "upper_mark_eV": -1.3}, "Te 5s": {"electrons_per_atom": 1.8, "centre_eV": -11.36, "lower_mark_eV": -12.1, "upper_mark_eV": -8.0}, "Te 5p": {"electrons_per_atom": 4.6, "centre_eV": -2.85, "lower_mark_eV": -5.0, "upper_mark_eV": -0.6}}, "states_at_the_fermi_level_per_eV_per_atom": 0.35, "mean_states_per_eV_per_atom_in_ranges_from_the_fermi_level": {"−1.5 to 0 eV": 0.81, "−0.3 to 0 eV": 0.47, "0 to 0.3 eV": 0.26, "0 to 1.5 eV": 0.12}, "shares_at_the_fermi_level_percent": {"Te 5p": 63, "Cu 3d": 24, "Mn 3d": 5, "Ga 4p": 2, "Te 5s": 1, "the rest": 5}, "states_at_the_fermi_level_per_eV_per_atom_of_its_element": {"Cu 3d": 0.33, "Mn 3d": 0.15, "Ga 4s": 0.009, "Ga 4p": 0.046, "Te 5s": 0.007, "Te 5p": 0.44}}, "ground_state": {"method": "r²SCAN+rVV10", "program": "our DFT code", "energy_above_hull_meV_per_atom": 29, "magnetic_order": "ferromagnetic"}, "notes_on_the_results": {"notes": ["Part of Ga 4p lies far down, among the s bands, which pull its lower mark down to −11.4 eV, and can pull its centre too, which comes out at −4.96 eV, so neither is given as a value.", "Within 1.5 eV of the Fermi level the density of states, per eV and atom and averaged over about 0.1 eV, is highest (1.09) at −1.40 eV. Within 1.5 eV of the Fermi level it is lowest (0.012) at +0.90 eV."]}, "run_times": {"this_property": ["Our DFT code, r²SCAN+rVV10 single point with density of states (8 atoms, 7×7×7 k-mesh, 12×12×12 k-mesh for the density of states, spin-polarised): 76 s on 16 vCPUs (AMD EPYC)."]}}